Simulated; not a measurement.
{"formula": "Cs2KEuF6", "space_group": "Fm-3m", "property": "effective masses", "method": {"name": "r²SCAN without spin–orbit coupling or phonons, as the bare bands' conductivity masses, averaged over each edge's carriers at 300 K", "program": "The DFT code and BoltzTraP2 26.3.1"}, "notes": ["The distance to the next band is the least at one k-point, among the states within 0.1 eV of the edge.", "The masses are averaged over magnetic domains.", "A density-of-states mass is that of one band with both spins which would hold as many carriers.", "Spin–orbit coupling on its heavy atoms can change the masses markedly.", "The moments are held in their order, which a real crystal may have lost at 300 K. Another order, even of nearly the same energy, can halve or double a heavy mass.", "Values are capped at 50 mₑ. A heavier mass is only rough, and the interpolation's noise can make it far too light.", "The remaining notes are on the crystal's structure and ground state.", "r²SCAN puts Eu's filled 4f levels too high, which narrows the gap of a compound of divalent Eu or closes it, and its volume can be 5% too small. It also binds trivalent Eu too weakly, by about 0.6 eV for each Eu atom beyond its usual error, in our test against measurement.", "Beside the open 4f shell of trivalent Ce, Eu or Yb, the gap in r²SCAN usually opens at the 4f levels, and was 4 to 8 times too narrow in our tests on five oxides.", "r²SCAN can choose the wrong magnetic order, or give one to a crystal that really has none."], "caution": "Some of these results are doubtful; see the notes after them.", "values": {"electron_mass_mₑ": "over 50", "electron_density_of_states_mass_mₑ": 19, "effective_density_of_conduction_states_at_300_K_per_cm3": 2e+21, "conduction_bottom_at": "L", "distance_to_the_next_conduction_band_of_its_spin_eV": 4.26, "distance_to_the_conduction_bottom_of_the_other_spin_eV": 3.73, "hole_mass_mₑ": "over 50", "hole_density_of_states_mass_mₑ": 34, "effective_density_of_valence_states_at_300_K_per_cm3": 4.9e+21, "valence_top_at": "Γ", "distance_to_the_next_valence_band_of_its_spin_eV": 0.0, "distance_to_the_valence_top_of_the_other_spin_eV": 2.09}, "structure": {"cell": {"a": 9.531}, "sites": [["Cs", "8c", 0.25, 0.25, 0.25], ["K", "4a", 0, 0, 0], ["Eu", "4b", 0.5, 0.5, 0.5], ["F", "24e", 0.2672, 0, 0]], "relaxed_in": "r²SCAN", "starting_structure": "a calculated one from the Alexandria database"}, "ground_state": {"method": "r²SCAN", "program": "dft", "energy_above_hull_meV_per_atom": 0, "magnetic_order": "ferromagnetic", "kind_of_order_is_decided_in_this_method": false}, "notes_on_the_results": {"notes": ["Electrons, whose edge lies at L: 250 mₑ in all directions. Their density-of-states mass, that of one band with both spins which would hold as many carriers as all their valleys do, is 18.6 mₑ. At the edge's own wavevector, the next band of its spin lies 5.90 eV higher. Among the states within 0.1 eV of the edge, that vertical distance falls to about 4.26 eV. The other spin's edge lies about 3.73 eV higher.", "Holes, whose edge lies at Γ: 240 mₑ in all directions. Their density-of-states mass, that of one band with both spins which would hold as many carriers as all their valleys do, is 33.6 mₑ. Two bands of one spin meet at the edge, to within 5 meV. The other spin's edge lies about 2.09 eV lower.", "The gap of these bands, 0.98 eV, is well under HSE06's, 5.30, so their edges may be other states than the real ones, or have other shapes.", "The remaining notes are on the crystal's structure and ground state.", "Its Eu has a moment of about 6 μB, which marks it as trivalent, or nearly so. The real trivalent ion has no moment in its ground state, since its orbital moment, which is left out here, cancels its spin. r²SCAN also puts its one empty majority-spin 4f level at or just above the Fermi level, which closes any real gap or makes it far too narrow.", "The magnetic order is undecided, since the lowest states are too close to rank with confidence.", "A distortion to a lower symmetry strains the crystal by up to 0.3% and shifts atoms by up to 0.05 Å, which is averaged out in the structure that is given."], "on_the_method": {"known_error": "We have no test on magnets or on bands as narrow as its electrons' and holes', whose masses depend strongly on the functional, and whose real carriers often hop as small polarons."}}, "run_times": {"this_property": ["r²SCAN single point with band energies, 4 runs (10 atoms, 6×6×6 k-mesh, spin-polarised): from 9 s (bands at 40 k-points) to 25 s (bands at 320 k-points) on 16 vCPUs, summing to 65 s.", "BoltzTraP2, band interpolation and Boltzmann transport (10 atoms, 4 bands, 32 irreducible k-points): 5 s on 4 vCPUs (Intel Xeon).", "Together these used 18 vCPU-minutes."]}}